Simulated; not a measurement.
{"formula": "AsOF", "space_group": "Cc", "property": "electronic permittivity and Born charges", "method": {"name": "HSE06 perturbation theory, with the ions held, on the structure from r²SCAN+rVV10", "program": "dft", "known_error": "In our tests of HSE06 on 19 crystals without moments, the electronic permittivity was typically 2% from the measured one, and at worst 35% too low."}, "notes": ["The indices and the reflectance, at normal incidence, hold well below the gap and above the vibrations, and the polarisability is by Clausius and Mossotti's relation. A single permittivity is a mean over directions, and the single index and the reflectance follow from the mean electronic permittivity. The principal indices are listed lowest first, and the birefringence is their spread.", "Tensors have x along a and y in the plane of a and b, and a Born tensor is that of the atom at its site's listed position, with a row for each direction of the field.", "The structure's stability wasn't tested in HSE06.", "The remaining notes are on the crystal's structure and ground state.", "The gap in r²SCAN+rVV10 is typically 20 to 30% too narrow, by our tests."], "caution": "The crystal's structure or ground state is in some doubt; see the notes after the results.", "structure": {"cell": {"a": 4.548, "b": 9.196, "c": 4.556, "beta": 94}, "sites": [["As", "4a", 0, 0.1186, 0], ["O", "4a", 0.0351, 0.0651, 0.374], ["F", "4a", 0.1078, 0.3839, 0.4615]], "relaxed_in": "r²SCAN+rVV10", "starting_structure": "a calculated one from the Alexandria database"}, "values": {"electronic_permittivity": 2.87, "refractive_index": 1.7, "principal_refractive_indices": [1.636, 1.637, 1.807], "birefringence": 0.172, "reflectance_below_the_gap": 0.067, "electronic_polarisability_Å3_per_formula_unit": 4.36, "electronic_permittivity_tensor": [[2.68, 0, 0], [0, 2.68, 0], [0, 0, 3.27]], "born_charges_e": [{"site": "As", "mean": 2.9, "tensor": [[2.77, -0.05, -0.01], [-0.34, 2.47, -0.27], [0.03, 0.5, 3.46]]}, {"site": "O", "mean": -1.8, "tensor": [[-0.64, -0.2, 0.06], [-0.05, -1.87, 0.65], [0.17, 1.62, -2.88]]}, {"site": "F", "mean": -1.11, "tensor": [[-2.13, 0.09, -0.05], [-0.39, -0.6, -0.11], [-0.2, 0.02, -0.58]]}]}, "ground_state": {"method": "r²SCAN+rVV10", "program": "dft", "energy_above_hull_meV_per_atom": 0, "magnetic_order": "none"}, "notes_on_the_results": {"notes": ["The remaining notes are on the crystal's structure and ground state.", "Learned potentials relaxed some other structures of this formula and put them higher, and DFT didn't calculate them, so one may still be lower."]}, "run_times": {"this_property": ["HSE06 single point (6 atoms, 36 k-points): 8 s on 16 vCPUs (AMD EPYC).", "HSE06 DFPT permittivity and Born charges with their ground state (6 atoms, 36 k-points, further k-points of its own for the field's response): 24 s on 16 vCPUs (AMD EPYC).", "Together these used 8.5 vCPU-minutes."]}}